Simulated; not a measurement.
{"material": "PtSe₂ on In₂Se₃-tet", "family": "stacked monolayers of unlike semiconductors", "design": {"first": "In2Se3-tet", "second": "PtSe2"}, "what": "The band offsets of one monolayer on another. The barrier for an electron is the second sheet's conduction edge less the first's, and for a hole the first's valence edge less the second's. Where a sheet's two faces are of different elements, the one named last faces the other sheet. A polar sheet's free structure may be given either way up. No sheet's stability was tested. Structures are Cartesian, in Å.", "method": "Each free sheet is relaxed in r²SCAN+rVV10 within its structure type, after a rough relaxation in PBEsol. Its band edges against the vacuum are HSE06's, with r²SCAN's shift by spin–orbit coupling. A slightly strained common cell, relaxed in r²SCAN+rVV10, adds the dipole that joining makes. It stands for a twisted or incommensurate stack, on which the spacing and binding depend. The sheets' mixing of states and screening of each other are left out, as are excitons, and an alloy is one ordered cell. All is in VASP, without spin polarisation.", "check_against_measurements": {"summary": "No barrier for electrons was scored against a measurement in this family. Five between dichalcogenides of Mo, W or Pt were missed by 0.07 eV on average (Baranowski 2017, Li 2021, Catanzaro 2023, Zhao 2024, Zhang 2025). The one that was found for another sheet, from MoS₂ into BN, is converted from two measurements for holes that disagree (Xing 2020, Huberich 2026), and the calculation is 1.3 eV under their mean. The barrier for holes failed its check, mostly through doubtful measurements that it missed by up to 2.8 eV, as from WSe₂ into SnS₂ (Zribi 2019). It was 0.4 to 0.5 eV too small into BN from three dichalcogenides (Ulstrup 2019, Sushko 2020, Magorrian 2022), and 0.4 too large from MoSe₂ into PbI₂ (Xiao 2020). From WS₂ into GaS it is 0.97 eV, against 0.58 for stoichiometric GaS and 0.92 for a sulphur-poor film (Lu 2021). The least change below is a guess from those misses. No binding energy was checked.", "properties": {"barrier for electrons": {"bar": "unchecked", "least_change_taken_as_resolved": "0.6 eV"}}, "failed": {"barrier for holes": "an error in a change of 1.12 eV, against a bar of 0.35 and 1.07 for predicting no change, mostly through three doubtful measurements among nine"}}, "caution": "Some of these results are doubtful; see the notes after them.", "first": {"name": "In2Se3-tet", "formula": "In2Se3", "structure_type": "the polar α form, whose octahedral In is nearer the other sheet for oct, and whose tetrahedral In for tet", "edges_against_the_facing_vacuum_eV": {"r2SCAN": {"valence": -5.31, "conduction": -4.104}, "HSE06": {"valence": -5.556, "conduction": -3.999}, "HSE06_with_spin_orbit_shift": {"valence": -5.501, "conduction": -3.997}}, "edges_in_this_cell's_zone": ["Γ", "Γ"], "gap_eV": 1.504, "least_direct_gap_eV": 1.504, "vacuum_rise_from_far_to_facing_side_eV": -1.433, "before_relaxing": {"symbols": ["Se", "In", "Se", "In", "Se"], "cell": [[4.0348, 0.0, 0.0], [-2.0174, 3.494239, 0.0], [0.0, 0.0, 20.217328]], "positions": [[0.0, 0.0, 7.0], [0.0, 2.329493, 8.199109], [0.0, 2.329493, 10.819109], [2.0174, 1.164746, 12.018218], [0.0, 0.0, 13.217328]]}, "relaxed": {"symbols": ["Se", "In", "Se", "In", "Se"], "cell": [[4.032916, 0.0, 0.0], [-2.016458, 3.492607, 0.0], [0.0, 0.0, 20.744168]], "positions": [[0.0, 0.0, 7.0], [-0.0, 2.328405, 8.237844], [-0.0, 2.328405, 10.748834], [2.016458, 1.164202, 12.42927], [0.0, 0.0, 13.744168]]}}, "second": {"name": "PtSe2", "formula": "PtSe2", "structure_type": "octahedra, like CdI₂", "edges_against_the_facing_vacuum_eV": {"r2SCAN": {"valence": -5.928, "conduction": -4.34}, "HSE06": {"valence": -6.099, "conduction": -4.167}, "HSE06_with_spin_orbit_shift": {"valence": -5.895, "conduction": -4.154}}, "edges_in_this_cell's_zone": ["Γ", "0.49 Å⁻¹ from Γ"], "gap_eV": 1.741, "least_direct_gap_eV": 2.075, "vacuum_rise_from_far_to_facing_side_eV": 0.0, "before_relaxing": {"symbols": ["Se", "Pt", "Se"], "cell": [[3.6608, 0.0, 0.0], [-1.8304, 3.170346, 0.0], [0.0, 0.0, 16.888908]], "positions": [[-0.0, 2.113564, 7.0], [0.0, 0.0, 8.444454], [1.8304, 1.056782, 9.888908]]}, "relaxed": {"symbols": ["Se", "Pt", "Se"], "cell": [[3.688999, 0.0, 0.0], [-1.844499, 3.194767, 0.0], [0.0, 0.0, 16.65252]], "positions": [[-0.0, 2.129845, 7.0], [-0.0, 0.0, 8.32626], [1.844499, 1.064922, 9.65252]]}}, "alignment": "type II, with electrons in PtSe₂ and holes in In₂Se₃-tet, 1.40 eV apart", "barriers_from_first_into_second_eV": {"electron": -0.104, "hole": 0.341}, "stack": {"principal_strains": [[0.0188, 0.0188], [-0.0178, -0.0178]], "spacing_A": 3.487, "rigid_binding_meV_per_A2": 13.1, "rise_of_second_sheet_by_the_dipole_eV": 0.053, "before_relaxing": {"symbols": ["Se", "In", "Se", "In", "Se", "Se", "In", "Se", "In", "Se", "Se", "In", "Se", "In", "Se", "Se", "In", "Se", "In", "Se", "Se", "In", "Se", "In", "Se", "Se", "In", "Se", "In", "Se", "Se", "In", "Se", "In", "Se", "Se", "Pt", "Se", "Se", "Pt", "Se", "Se", "Pt", "Se", "Se", "Pt", "Se", "Se", "Pt", "Se", "Se", "Pt", "Se", "Se", "Pt", "Se", "Se", "Pt", "Se", "Se", "Pt", "Se"], "cell": [[10.870355, 0.0, 0.0], [-5.435179, 9.414005, 0.0], [0.0, 0.0, 26.672688]], "positions": [[6.988085, 1.344858, 13.744168], [4.658723, 0.896572, 12.506324], [4.658723, 0.896572, 9.995334], [5.435178, 3.138002, 8.314898], [6.988085, 1.344858, 7.0], [6.211631, 5.379432, 13.744168], [3.882269, 4.931146, 12.506324], [3.882269, 4.931146, 9.995334], [4.658723, 7.172576, 8.314898], [6.211631, 5.379432, 7.0], [3.105816, 2.689716, 13.744168], [0.776453, 2.24143, 12.506324], [0.776453, 2.24143, 9.995334], [1.552908, 4.48286, 8.314898], [3.105816, 2.689716, 7.0], [0.0, 0.0, 13.744168], [3.105815, 8.965719, 12.506324], [3.105815, 8.965719, 9.995334], [9.317448, 1.793144, 8.314898], [0.0, 0.0, 7.0], [2.329361, 6.724289, 13.744168], [-1e-06, 6.276003, 12.506324], [-1e-06, 6.276003, 9.995334], [0.776453, 8.517433, 8.314898], [2.329361, 6.724289, 7.0], [-0.776454, 4.034574, 13.744168], [7.764539, 3.586288, 12.506324], [7.764539, 3.586288, 9.995334], [-2.329362, 5.827718, 8.314898], [-0.776454, 4.034574, 7.0], [-1.552909, 8.069147, 13.744168], [-3.882271, 7.620861, 12.506324], [-3.882271, 7.620861, 9.995334], [2.329362, 0.448286, 8.314898], [-1.552909, 8.069147, 7.0], [-1.501726, 5.400003, 19.672688], [-3.313452, 6.446004, 18.346428], [7.556903, 4.354003, 17.020168], [2.121726, 5.400003, 19.672688], [0.309999, 6.446004, 18.346428], [0.31, 4.354003, 17.020168], [5.745178, 5.400003, 19.672688], [3.933451, 6.446004, 18.346428], [3.933451, 4.354003, 17.020168], [0.31, 2.262001, 19.672688], [-1.501726, 3.308002, 18.346428], [9.368629, 1.216001, 17.020168], [3.933452, 2.262001, 19.672688], [2.121726, 3.308002, 18.346428], [2.121726, 1.216001, 17.020168], [7.556904, 2.262001, 19.672688], [5.745177, 3.308002, 18.346428], [5.745178, 1.216001, 17.020168], [-3.313452, 8.538005, 19.672688], [0.31, 0.17, 18.346428], [5.745177, 7.492005, 17.020168], [0.31, 8.538005, 19.672688], [3.933452, 0.17, 18.346428], [-1.501727, 7.492005, 17.020168], [3.933451, 8.538005, 19.672688], [7.556904, 0.17, 18.346428], [2.121725, 7.492005, 17.020168]]}, "relaxed": {"symbols": ["Se", "In", "Se", "In", "Se", "Se", "In", "Se", "In", "Se", "Se", "In", "Se", "In", "Se", "Se", "In", "Se", "In", "Se", "Se", "In", "Se", "In", "Se", "Se", "In", "Se", "In", "Se", "Se", "In", "Se", "In", "Se", "Se", "Pt", "Se", "Se", "Pt", "Se", "Se", "Pt", "Se", "Se", "Pt", "Se", "Se", "Pt", "Se", "Se", "Pt", "Se", "Se", "Pt", "Se", "Se", "Pt", "Se", "Se", "Pt", "Se"], "cell": [[10.870355, 0.0, 0.0], [-5.435179, 9.414005, 0.0], [0.0, 0.0, 26.886088]], "positions": [[6.99443, 1.344509, 13.668143], [4.66071, 0.904444, 12.463899], [4.660255, 0.899632, 9.946827], [5.43499, 3.138183, 8.285969], [6.988591, 1.344501, 7.000844], [6.209207, 5.380447, 13.676502], [3.886037, 4.925533, 12.4639], [3.883938, 4.929167, 9.946766], [4.659522, 7.172159, 8.285782], [6.211835, 5.379596, 7.0], [3.106832, 2.691207, 13.676958], [0.776877, 2.238633, 12.472463], [0.776595, 2.24142, 9.952778], [1.553741, 4.482809, 8.285366], [3.105148, 2.689283, 7.000592], [0.002189, 1.3e-05, 13.681833], [3.110995, 8.967429, 12.468096], [3.107229, 8.964776, 9.950048], [9.317255, 1.792932, 8.28571], [0.000106, 0.000308, 7.001717], [2.331667, 6.713701, 13.654133], [-0.000957, 6.272374, 12.462711], [-0.00073, 6.274952, 9.94558], [0.776581, 8.517645, 8.285187], [2.329477, 6.724541, 7.001339], [-0.786039, 4.033215, 13.666631], [7.761829, 3.588596, 12.464997], [7.762396, 3.586806, 9.947833], [-2.329838, 5.826672, 8.285404], [-0.776084, 4.033898, 7.001478], [-1.551912, 8.078147, 13.647082], [-3.889322, 7.621166, 12.467167], [-3.883544, 7.620479, 9.94932], [2.329271, 0.448503, 8.285648], [-1.553035, 8.06905, 7.001594], [-1.505063, 5.395175, 19.880898], [-3.318375, 6.441307, 18.518351], [7.564657, 4.349282, 17.14608], [2.132461, 5.39397, 19.881602], [0.313718, 6.446285, 18.531769], [0.326015, 4.358214, 17.160023], [5.738965, 5.395215, 19.875185], [3.933155, 6.449022, 18.512608], [3.931614, 4.359725, 17.143636], [0.3137, 2.258932, 19.876556], [-1.497128, 3.308856, 18.510904], [9.367745, 1.217972, 17.14378], [3.938822, 2.262028, 19.879171], [2.127333, 3.304219, 18.513626], [2.11851, 1.208719, 17.146563], [7.5572, 2.275107, 19.875893], [5.743753, 3.308785, 18.506447], [5.732529, 1.21046, 17.156584], [-3.324889, 8.534313, 19.880611], [0.307564, 0.1695, 18.509082], [5.744442, 7.494297, 17.145744], [0.309852, 8.54456, 19.886088], [3.928272, 0.167226, 18.523701], [-1.500314, 7.481503, 17.175151], [3.93273, 8.541715, 19.87775], [7.555601, 0.178116, 18.520329], [2.115834, 7.506932, 17.167792]]}}, "notes_on_the_results": {"warnings": ["One barrier is too near zero for this method to settle the type of alignment."]}, "run_times": ["r²SCAN+rVV10 relaxation of a free sheet in VASP, on 8×8 k-points (5 atoms): 721 s on 16 vCPUs (AMD EPYC).", "r²SCAN and HSE06 bands of a free sheet in VASP, on 12×12 k-points, 2 runs (3 to 5 atoms): 101 to 525 s each on 16 vCPUs (AMD EPYC, Intel Xeon).", "r²SCAN bands of a free sheet with spin–orbit coupling in VASP, on 24×24 k-points, 2 runs (3 to 5 atoms): 111 to 746 s each on 16 vCPUs (AMD EPYC).", "r²SCAN+rVV10 relaxation of a free sheet in VASP, on 9×9 k-points (3 atoms): 258 s on 16 vCPUs (Intel Xeon).", "r²SCAN+rVV10 search for the stack's spacing in VASP, on 2×2 k-points (62 atoms): 1,299 s on 60 vCPUs (Intel Xeon).", "r²SCAN+rVV10 relaxation of the stack in VASP, on 2×2 k-points (62 atoms): 2,091 s on 60 vCPUs (AMD EPYC).", "r²SCAN+rVV10 energy and dipole of the stack in VASP, on 2×2 k-points (62 atoms): 777 s on 60 vCPUs (AMD EPYC).", "r²SCAN+rVV10 energy and dipole of the stack's lower sheet in VASP, on 2×2 k-points (35 atoms): 310 s on 60 vCPUs (AMD EPYC).", "r²SCAN+rVV10 energy and dipole of the stack's upper sheet in VASP, on 2×2 k-points (27 atoms): 175 s on 60 vCPUs (AMD EPYC)."]}